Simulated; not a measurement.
{"formula": "LaScTeO6", "space_group": "P-31c", "property": "relaxed structure and formation energy", "method": {"name": "r²SCAN", "program": "dft", "known_error": "On oxides and halides in our tests, it missed measured formation enthalpies by 0.07 eV per atom and volumes by 1% on average. Its competing phases and elements may have used any of our builds. Put on one zero, their energies agreed within 0.13 meV per atom in nine of ten, but about one magnetic run in fifty ended in another state."}, "notes": ["A learned potential took the relaxation's first steps, and DFT finished it. No distortion of lower symmetry was looked for, except any that an order of spins or orbitals brings, so the crystal may be unstable against one.", "The values with spin–orbit coupling rest on a further run, with no atom moved. All the others leave it out.", "The hull is built from a list of measured and predicted phases of these elements, in the same method. Most of those were relaxed by a learned potential and then loosely by DFT, which in a few left the potential's cell as it was.", "In our tests the cohesive energies of 22 transition metals missed by 0.4 eV per atom on average, and a compound carries its elements' errors in proportion.", "Our list of phases has no other structure of this formula, so none was compared.", "The gap in r²SCAN is typically 20 to 30% too narrow, by our tests."], "values": {"formation_energy_eV_per_atom": -2.712, "energy_above_hull_meV_per_atom": 7, "cohesive_energy_eV_per_atom": 5.74, "band_gap_eV": 4.15, "gap_is_direct": false, "least_direct_gap_eV": 4.28, "density_g_per_cm3": 5.33, "volume_Å3_per_atom": 14.1, "magnetic_order": "none", "formation_energy_with_spin_orbit_eV_per_atom": -2.704, "band_gap_with_spin_orbit_eV": 4.16, "least_direct_gap_with_spin_orbit_eV": 4.29, "dimensions_of_bonding": 3, "is_polar": false, "nearest_neighbours_Å": {"Te–O": 1.93, "Sc–O": 2.11, "La–O": 2.46}, "neighbours": {"La": "6 O at 2.46 Å [LaO₆ octahedron]", "Sc": "6 O at 2.11 Å [ScO₆ octahedron, angles 76 to 96°]", "Te": "6 O at 1.93 Å [TeO₆ octahedron, angles 84 to 93°]", "O": "1 Te at 1.93 Å, 1 Sc at 2.11 Å (Te–O–Sc 100°) and 1 La at 2.46 Å"}, "lowest_mixture_of_other_formulas": [{"formula": "La2TeO6", "space_group": "P2_12_12_1", "share_of_atoms": 0.5, "formation_energy_eV_per_atom": -2.741, "structure_is_from": "the Materials Project"}, {"formula": "Sc2TeO6", "space_group": "P321", "share_of_atoms": 0.5, "formation_energy_eV_per_atom": -2.696, "structure_is_from": "the Materials Project"}], "energy_above_that_mixture_meV_per_atom": 7}, "structure": {"cell": {"a": 5.348, "c": 10.247}, "sites": [["La", "2b", 0, 0, 0], ["Sc", "2c", "1/3", "2/3", 0.25], ["Te", "2d", "2/3", "1/3", 0.25], ["O", "12i", 0.0249, 0.3809, 0.6437]], "relaxed_in": "r²SCAN", "before_relaxation": {"source": "a calculated one from the Alexandria database", "space_group": "P-31c", "cell": {"a": 5.396, "c": 10.286}, "sites": [["La", "2b", 0, 0, 0], ["Sc", "2c", "1/3", "2/3", 0.25], ["Te", "2d", "2/3", "1/3", 0.25], ["O", "12i", 0.0236, 0.3788, 0.6429]]}}, "notes_on_the_results": {"notes": ["Through its 6 O, La shares corners with 6 Sc and 6 Te. Through its 6 O, Sc shares edges with 3 Te, and corners with 6 La. Through its 6 O, Te shares edges with 3 Sc, and corners with 6 La.", "The formation energy is relative to double hcp La, hcp Sc (ferromagnetic in r²SCAN, unlike the real metal; the moments lower that metal by about 40 meV per Sc atom), trigonal Te and O₂ molecules.", "The relaxed crystal is itself among the listed phases, one from Alexandria.", "No moments survive from a start with parallel spins.", "The band gap is indirect, from M to Γ. The least direct gap lies at M."]}, "run_times": {"relaxation_and_ground_state": ["The learned potential PET-MAD, first guess at the structure, which DFT may not use (18 atoms): 16 s on 4 vCPUs (AMD EPYC).", "r²SCAN single point, 3 runs (18 atoms): from 7 s (32 k-points) to 17 s (196 k-points) on 4 vCPUs (AMD EPYC), summing to 37 s.", "r²SCAN relaxation (18 atoms, 48 k-points, 5 steps): 15 s on 4 vCPUs (AMD EPYC).", "r²SCAN single point with band energies, 2 runs (18 atoms, 48 k-points): 9 s (bands at 9 k-points) and 15 s (bands at 36 k-points) on 4 vCPUs (AMD EPYC).", "r²SCAN+SOC single point with band energies (18 atoms, 32 k-points, bands at 7 k-points): 11 s on 16 vCPUs (AMD EPYC).", "Together these used 9.1 vCPU-minutes."]}}